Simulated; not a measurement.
{"formula": "C20H22N2O", "space_group": "P1", "property": "refractive index and optical absorption", "method": {"name": "r²SCAN+rVV10 by independent particles, moved to HSE06's gap, without excitons, local fields, phonons or spin–orbit coupling", "program": "dft", "known_error": "In our tests on three crystals of molecules or rare-gas atoms the refractive index was 6 to 9% too high, partly because their relaxed cells are denser than the measured ones."}, "notes": ["Local fields, which are strong in a molecule or a molecular ion, would lower the index most along its bonds, and can halve the birefringence, though they hardly changed a carbonate's.", "The onsets rest on HSE06's gap, which is too narrow in such crystals, and leave out excitons, which lower a real edge and so take back much of that error, or reverse it. In our two tests, that gap lay 0.3 and 0.4 eV above the measured edge of absorption.", "Coordinates of k are in the reciprocal axes of the conventional cell.", "The remaining notes are on the crystal's structure and ground state.", "In a crystal of molecules, the gap in r²SCAN+rVV10 was typically 35 to 45% narrower than by G₀W₀ in our tests."], "values": {"refractive_index_at_long_wavelengths": 1.73, "electronic_permittivity": 3.0, "refractive_index_at_589_nm": 1.77, "refractive_index_at_589_nm_by_polarisation": {"at 20° from c": 1.72, "nearly perpendicular to the bc plane": 1.78, "at 14° from b": 1.82}, "birefringence_at_long_wavelengths": 0.089, "birefringence_at_589_nm": 0.105, "abbe_number": 24, "onset_of_direct_absorption_at_1_per_μm_eV": 4.32, "onset_above_band_gap_eV": 0.01, "onset_of_direct_absorption_at_10_per_μm_eV": 4.51, "direct_absorption_at_589_nm_per_μm": 0, "efficiency_of_an_ideal_solar_cell_0.5_μm_thick_by_direct_absorption_percent": 0.0}, "structure": {"cell": {"a": 5.823, "b": 6.422, "c": 11.841, "alpha": 80.54, "beta": 80.07, "gamma": 69.21}, "sites": [["C", "1a", 0, 0, 0], ["C", "1a", 0.0271, 0.4253, 0.3346], ["C", "1a", 0.0981, 0.2697, 0.4297], ["C", "1a", 0.1302, 0.7636, 0.7685], ["C", "1a", 0.1901, 0.5872, 0.7017], ["C", "1a", 0.2745, 0.9019, 0.7467], ["C", "1a", 0.3936, 0.5465, 0.6172], ["C", "1a", 0.4777, 0.862, 0.6616], ["C", "1a", 0.5395, 0.683, 0.5972], ["C", "1a", 0.541, 0.3498, 0.9655], ["C", "1a", 0.5976, 0.8314, 0.2183], ["C", "1a", 0.6831, 0.1975, 0.8733], ["C", "1a", 0.707, 0.2795, 0.3218], ["C", "1a", 0.7106, 0.3707, 0.042], ["C", "1a", 0.7567, 0.605, 0.1772], ["C", "1a", 0.78, 0.1221, 0.4159], ["C", "1a", 0.8306, 0.4315, 0.2798], ["C", "1a", 0.9359, 0.2053, 0.0504], ["C", "1a", 0.9223, 0.7891, 0.8671], ["C", "1a", 0.9755, 0.1163, 0.4706], ["H", "1a", 0.0569, 0.2046, 0.1103], ["H", "1a", 0.0771, 0.4797, 0.7169], ["H", "1a", 0.1256, 0.5427, 0.3019], ["H", "1a", 0.2515, 0.2659, 0.4712], ["H", "1a", 0.2302, 0.0394, 0.7981], ["H", "1a", 0.4413, 0.4075, 0.5667], ["H", "1a", 0.43, 0.8193, 0.273], ["H", "1a", 0.4035, 0.2835, 0.0192], ["H", "1a", 0.4374, 0.5153, 0.926], ["H", "1a", 0.457, 0.6668, 0.0825], ["H", "1a", 0.5444, 0.9569, 0.1447], ["H", "1a", 0.5894, 0.9703, 0.6466], ["H", "1a", 0.5563, 0.2812, 0.2788], ["H", "1a", 0.5547, 0.156, 0.8313], ["H", "1a", 0.6996, 0.6481, 0.532], ["H", "1a", 0.7026, 0.886, 0.2678], ["H", "1a", 0.6839, 0.0027, 0.4459], ["H", "1a", 0.7835, 0.2848, 0.8063], ["H", "1a", 0.7569, 0.7838, 0.8374], ["H", "1a", 0.9277, 0.6221, 0.1272], ["H", "1a", 0.98, 0.6443, 0.9316], ["H", "1a", 1.034, -0.0073, 0.5435], ["O", "1a", 0.179, 0.8305, 0.0258], ["N", "1a", 0.6204, 0.5482, 0.1021], ["N", "1a", 0.8533, 0.9898, 0.9234]], "relaxed_in": "r²SCAN+rVV10", "starting_structure": "a measured one from the Crystallography Open Database"}, "ground_state": {"method": "r²SCAN+rVV10", "program": "dft", "energy_above_hull_meV_per_atom": 141, "magnetic_order": "none"}, "notes_on_the_results": {"notes": ["Every transition is moved up by 0.83 eV, which makes the least direct gap 4.31 eV, as in HSE06. That is also its band gap.", "The transition across r²SCAN+rVV10's least direct gap, at the zone-boundary point k = (0.5, 0, 0), is weak: its Kane energy 2|p|²/m is 0.27 eV, as a mean over polarisations. The first transition at that point whose mean Kane energy is 1 eV or more lies 0.23 eV higher.", "Some polarisation reaches 1 per μm at 4.31 eV, and at 4.48 eV all of them do, a spread of 0.17 eV. The first polarisation lies at 54° from b and the last at 37° from a, 83° apart.", "Up to 11 eV, the mean ε₂, smoothed by 0.1 eV, has peaks of 1.9 at 4.9 eV and 6.5 at 6.1 eV.", "The remaining notes are on the crystal's structure and ground state.", "Its volume ends 7% smaller than in the measured structure from which it began. The calculation leaves out thermal and zero-point expansion."]}, "run_times": {"this_property": ["HSE06 single point with band energies (45 atoms, 18 k-points, bands at 7 k-points): 21 s on 16 vCPUs (AMD EPYC).", "r²SCAN+rVV10 single point with independent-particle optics (45 atoms, 40 k-points, 162 bands, k·p interpolation between the k-points): 31 s on 16 vCPUs (AMD EPYC).", "r²SCAN+rVV10 single point with independent-particle optics (45 atoms, 40 k-points, 1 k-point for the optics, 62 empty bands): 19 s on 16 vCPUs (AMD EPYC).", "Together these used 19 vCPU-minutes."]}}